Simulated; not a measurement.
{"formula": "RhSbAs", "space_group": "P2_1/c", "property": "point defect", "of": {"defect": "Ge on As's site"}, "method": {"name": "r²SCAN supercell at one k-point, searched from several starting structures in PBEsol, corrected for its size, and set against HSE06's band edges", "program": "VASP 6.6.1, with our DFT code for the band edges and the permittivity, and pydefect 0.10.1 for the correction", "known_error": "Twenty-four acceptors' levels were 0.26 eV from measured ones on average, and mostly too deep; formation energies were 0.5 eV off for Schottky and Frenkel pairs, nearly all in halides, and a like calculation of neutral oxygen vacancies was 0.8 eV off."}, "notes": ["Charges from +1 to −1 were calculated, in a supercell of 72 atoms whose images lie 11.7 Å apart. There, at one mean-value k-point, away from Γ, VASP relaxed eight defect structures with PBEsol, and then, with r²SCAN, the best at each charge that the defect held. A relaxation stops, often at its first step in the second functional, once it is predicted to gain under 4 meV more in the first or 8 meV in the second, and that gain is counted. One that runs out of steps may have up to 50 meV left. The size correction (after Kumagai and Oba) uses a static permittivity of 29 to 31 by axis, from our DFT code's perturbation theory with r²SCAN. That functional gives this crystal a direct gap of only 0.50 eV, so the permittivity is a rough one, from a coarse k-mesh that avoids the points of high symmetry.", "This method can miss carriers that trap themselves on low-spin Co in its oxides, so it may miss one on Rh here, and a shallow level may in truth be deep.", "Only the nearest neighbours are listed, so longer bonds may be left out."], "caution": "The crystal's structure or ground state is in some doubt; see the notes after the results.", "structure": {"cell": {"a": 6.384, "b": 6.352, "c": 6.433, "beta": 114.83}, "sites": [["Rh", "4e", 0.2152, 0.008, 0.2062], ["Sb", "4e", 0.3445, 0.6285, 0.134], ["As", "4e", 0.1524, 0.1368, 0.8252]], "relaxed_in": "r²SCAN", "starting_structure": "a calculated one from the Materials Project"}, "values": {"host_band_gap_eV": 0.59, "stable_charges": [0, -1], "transition_levels": [{"charges": "0/-1", "above_valence_band_eV": 0.01, "below_conduction_band_eV": 0.58, "kind": "shallow acceptor"}], "formation_energy_with_fermi_level_at_valence_band_top_eV": {"0": 0.54, "-1": 0.54}, "formation_energy_with_fermi_level_in_mid_gap_eV": 0.25, "growth_for_these_energies": {"favours_the_defect": "most", "chemical_potentials_from_elements_at_0_K_eV": {"Ge": 0.0, "As": -0.35}, "in_equilibrium_with": ["elemental Ge", "solid RhGe from the Materials Project", "solid RhSb₃ from the Materials Project"]}}, "ground_state": {"method": "r²SCAN", "program": "our DFT code", "energy_above_hull_meV_per_atom": 0, "magnetic_order": "none"}, "notes_on_the_results": {"notes": ["Aligned by the mean electrostatic potential, HSE06's valence-band top lies 0.17 eV below r²SCAN's, and its conduction-band bottom level with r²SCAN's, whose gap is 0.42 eV with the supercell's settings. These values leave out spin–orbit coupling, which narrows the ground state's gap by 0.03 eV. Unless it is said below, a deep level stays put while those edges move, so its depth changes by that edge's shift.", "The level (0/−1) is shallow: no deeper state of its hole was found by a search that began in PBEsol, and a hydrogen-like model with a calculated band mass of 0.43 free-electron masses binds it by under 0.01 eV.", "At a charge of −1, it has 3 Rh at 2.48 Å and 1 Sb at 2.68 Å, where As had 3 Rh at 2.46 Å and 1 Sb at 2.67 Å.", "With the Fermi level less than 0.05 eV below the conduction-band bottom its energy is below zero, so it would form until it had pushed the Fermi level back.", "The remaining notes are on the crystal's structure and ground state.", "In r²SCAN, a gap as narrow as this crystal's is often half the real one, or less."]}, "run_times": {"this_property": ["Our DFT code, r²SCAN single point (12 atoms, 40 k-points): 6 s on 4 vCPUs (AMD EPYC 9R45).", "Our DFT code, HSE06 single point with band energies (12 atoms, 72 k-points, bands at 8 k-points): 3.7 min on 16 vCPUs (AMD EPYC).", "Our DFT code, r²SCAN single point with band energies (12 atoms, 90 k-points, bands at 4 k-points): 15 s on 4 vCPUs (AMD EPYC).", "Our DFT code, r²SCAN DFPT permittivity and Born charges with their ground state (12 atoms, 36 k-points): 2.7 min on 16 vCPUs (AMD EPYC).", "Our DFT code, r²SCAN DFPT Γ-point phonons with their ground state (12 atoms, 36 k-points): 12 min on 16 vCPUs (AMD EPYC).", "pydefect, finite-size charge corrections, 7 runs: 2 to 3 s each on 4 vCPUs (AMD EPYC), summing to 17 s.", "Its runs, timed or not, include those on the perfect crystal, and any on an element, but not those behind its hull of competing phases."]}}